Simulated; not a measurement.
{"formula": "NdN", "space_group": "Fm-3m", "property": "relaxed structure and ground state", "method": {"name": "BLYP", "program": "our DFT code", "in_general": "The crystal is relaxed with density functional theory in our DFT code, a plane-wave PAW code, using BLYP, a GGA functional, with spin. DFT starts from a learned potential's guess (PET-MAD or PET-OMat) where that lies near the starting structure, and from the starting structure too where the guess goes far. A few collinear magnetic orders are tried wherever a moment survives, and the relaxation keeps the starting symmetry unless such an order lowers it. All this is at 0 K, for perfectly ordered crystals, without zero-point energy, spin–orbit coupling, a Hubbard U or long-range dispersion forces.", "caveats": ["Holding 4f in the core can leave false steps in formation energy against La and Lu, which keep it in the valence. We haven't measured them in BLYP. A frozen 4f shell overstates the lanthanides' contraction. In our r²SCAN tests against measured cells, insulators' volumes were typically 2% too large with Pr or Nd and 1 to 2% too small with Dy to Tm, against 0.5% too large with Y, La or Lu.", "Our PAW files hold the 4f electrons of Nd in the core, as those of a trivalent ion, so its 4f moments and levels are left out unless a method treats that shell by name."]}, "notes": ["Nd is calculated as trivalent, with its 4f electrons held in the core, so their moment and levels are left out. Its PAW file is pslibrary's, regenerated by Quantum ESPRESSO 7.5's atomic code with an added f projector that was set by agreement with VASP.", "Holding 4f in the core can leave false steps in formation energy against La and Lu, which keep it in the valence. We haven't measured them in BLYP. A frozen 4f shell overstates the lanthanides' contraction. In our r²SCAN tests against measured cells, insulators' volumes were typically 2% too large with Pr or Nd and 1 to 2% too small with Dy to Tm, against 0.5% too large with Y, La or Lu."], "structure": {"cell": {"a": 5.229}, "sites": [["Nd", "4a", 0, 0, 0], ["N", "4b", 0.5, 0.5, 0.5]], "relaxed_in": "BLYP", "starting_structure": "a measured one from the Crystallography Open Database", "before_relaxation": {"space_group": "Fm-3m", "cell": {"a": 5.132}, "sites": [["Nd", "4a", 0, 0, 0], ["N", "4b", 0.5, 0.5, 0.5]]}}, "values": {"volume_Å3_per_atom": 17.87, "density_g_per_cm3": 7.35, "formation_energy_eV_per_atom": -1.343, "band_gap_eV": 0.0, "magnetic_order_without_4f_moments": "none"}, "measured": ["Measured at an unlisted temperature: a = 5.132 Å (Monatshefte für Chemie 111, 945, 1980; COD 1537963). The relaxed volume is 5.8% larger."], "notes_on_the_results": {"notes": ["Relaxed NdN: space group Fm-3m, 2 atoms in the primitive cell, 17.87 Å³ per atom, 7.35 g/cm³", "Neighbours: Nd has 6 N at 2.61 Å and 12 Nd at 3.70 Å [NdN₆ octahedron]. N has 6 Nd at 2.61 Å.", "Formation energy: −1.343 eV per atom, from double hcp Nd (space group P6_3/mmc) and N₂ molecules.", "Magnetism: no moments. No lower state came from starting with parallel spins. Nd's 4f moment is left out, since its 4f electrons are held in the core.", "Band gap (BLYP): none, or under 0.05 eV, as the valence and conduction bands touch or nearly do. They are at most 0.02 eV apart, and the search goes no further. The density of states at the Fermi level, averaged over about 0.1 eV, is under 0.02 per eV per atom."]}, "run_times": {"this_calculation": ["Our DFT code, BLYP single point, 4 runs (2 atoms): from 1 s (7×7×7 k-mesh, spin-polarised) to 2 s (12×12×12 k-mesh, spin-polarised, light settings) on 4 vCPUs (AMD EPYC), summing to 5 s.", "Our DFT code, BLYP relaxation, 2 runs (2 atoms): 4 s (14×14×14 k-mesh, 5 steps) and 5 s (18×18×18 k-mesh, 4 steps) on 4 vCPUs (AMD EPYC).", "Our DFT code, BLYP single point with band energies, 3 runs (2 atoms, 11×11×11 k-mesh): from 1 s (bands at 5 k-points) to 2 s (bands at 624 k-points) on 4 vCPUs (AMD EPYC), summing to 5 s.", "Together these used 76 vCPU-seconds."]}}